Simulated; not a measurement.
{"formula": "Rb2TlBi", "space_group": "P2_1/m", "property": "lattice thermal conductivity", "of": {"temperature_K": 300}, "method": {"name": "the phonons' Boltzmann equation with three-phonon, four-phonon and isotope scattering, and wave-like tunnelling between branches, on forces from r²SCAN+rVV10", "program": "The DFT code, phono3py 4.13 and FourPhonon 1.3, with our own scripts for the force constants", "known_error": "In our test of r²SCAN near 300 K on 7 crystals with such strongly damped phonons, it was typically a factor of 1.4 from the measured value, and mostly too low."}, "notes": ["The crystal is taken as perfectly ordered, and any mixing of its elements on one kind of site, as in a solid solution, would usually lower the conductivity, and greatly if their masses differ widely.", "The conductivity is a mean over directions, for the perfect lattice as it is at 0 K, whether or not that survives to this temperature.", "The force constants were fitted to the forces in 178 randomly displaced supercells, with Born charges found by perturbation theory with r²SCAN.", "The strongest bonds set the cubic forces' share, which says little of a loosely held atom.", "The carriers' medians are weighted by the heat that each mode carries, and that of the free path needn't be the product of the other two. These medians follow whichever modes still carry the heat, so more scattering can raise them.", "The carriers' speed along a direction is only its part that way, and the figures that name no direction are of the mean.", "Branches are counted from the lowest at each wavevector.", "The phonons' mesh has 1,309 wavevectors, and a listed mode's share of the heat is that of all its equivalent wavevectors together. The modes nearest Γ also stand for the longer waves that the mesh misses, so their shares, and those of the lowest frequencies, depend on the mesh.", "Tunnelling between branches is in the conductivity, and is left out of the shares of the heat and of the medians.", "An element's sites are numbered in the order in which the structure lists them.", "Wavevectors q are in the reciprocal axes of the conventional cell.", "The vibrations are calculated without spin–orbit coupling, which can shift them with such heavy atoms.", "The remaining notes are on the crystal's structure and ground state.", "The ground state's two gaps alone don't show whether spin–orbit coupling has inverted the bands.", "Without spin–orbit coupling, the gap in r²SCAN+rVV10 of a compound of Pb, Bi or Po can be far wider than the real one, as it is in PbTe and Bi₂Te₃.", "With spin–orbit coupling a gap in r²SCAN+rVV10 is usually too narrow, unless the bands are inverted, so it needn't be nearer the real one than the gap without."], "caution": "Some of these results are doubtful; see the notes after them.", "structure": {"cell": {"a": 7.432, "b": 4.839, "c": 10.586, "beta": 109.92}, "sites": [["Rb", "2e", 0.2158, 0.25, 0.428], ["Rb", "2e", 0.7266, 0.25, 0.9256], ["Tl", "2e", 0.6442, 0.25, 0.2837], ["Bi", "2e", 0.1494, 0.25, 0.7839]], "relaxed_in": "r²SCAN+rVV10", "starting_structure": "a guess, made by putting other elements into another crystal's structure, and relaxing or resizing it with learned potentials"}, "values": {"conductivity_W_per_m_K": 0.58, "conductivity_by_axis_W_per_m_K": {"a": 0.45, "b": 0.84, "c": 0.45}, "principal_conductivities_W_per_m_K": [0.42, 0.47, 0.84], "isotopically_pure_conductivity_W_per_m_K": 0.58, "conductivity_in_100_nm_grains_W_per_m_K": 0.44, "conductivity_by_axis_within_one_100_nm_grain_W_per_m_K": {"a": 0.33, "b": 0.68, "c": 0.32}, "frequency_below_which_heat_is_carried_in_100_nm_grains_cm-1": {"50%": 21, "90%": 55}, "percent_of_heat_by_the_lowest_three_branches_in_100_nm_grains": 70, "lattice_thermal_diffusivity_mm2_per_s": 0.63, "isochoric_heat_capacity_MJ_per_m3_K": 0.92, "heat_carriers": {"median_free_path_nm": 18, "median_speed_km_per_s": 1.1, "median_lifetime_ps": 14, "percent_of_heat_capacity_that_carries_half_the_heat": 1.1}, "heat_carriers_along_the_best_direction": {"median_speed_km_per_s": 0.98, "median_lifetime_ps": 9.0, "percent_of_heat_capacity_that_carries_half_the_heat": 1.2}, "heat_carriers_along_the_worst_direction": {"median_speed_km_per_s": 0.76, "median_lifetime_ps": 16, "percent_of_heat_capacity_that_carries_half_the_heat": 0.49}, "frequency_below_which_heat_is_carried_cm-1": {"50%": 16, "90%": 40}, "percent_of_heat_by_frequency_cm-1": {"0 to 10": 28, "10 to 20": 32, "20 to 30": 22, "30 to 40": 9, "40 to 50": 2, "50 to 60": 2, "60 to 70": 3, "over 70": 4}, "percent_of_heat_by_branch": {"1": 28, "2": 23, "3": 26, "4": 6, "5": 4, "6": 2, "7 to 24": 11}, "modes_that_carry_the_most_heat": [{"branch": 3, "at": "q = (0, 1/17, 0)", "equivalent_wavevectors": 2, "frequency_cm-1": 10, "speed_km_per_s": 2.3, "lifetime_ps": 150, "percent_of_heat": 4.7}, {"branch": 3, "at": "q = (0, 0, 1/7)", "equivalent_wavevectors": 2, "frequency_cm-1": 8, "speed_km_per_s": 1.8, "lifetime_ps": 110, "percent_of_heat": 2.2}, {"branch": 3, "at": "q = (1/11, 0, 0)", "equivalent_wavevectors": 2, "frequency_cm-1": 8, "speed_km_per_s": 2.0, "lifetime_ps": 88, "percent_of_heat": 2.1}, {"branch": 2, "at": "q = (0, 1/17, 1/7)", "equivalent_wavevectors": 4, "frequency_cm-1": 7, "speed_km_per_s": 1.3, "lifetime_ps": 93, "percent_of_heat": 1.7}, {"branch": 3, "at": "q = (1/11, 1/17, −1/7)", "equivalent_wavevectors": 4, "frequency_cm-1": 13, "speed_km_per_s": 1.9, "lifetime_ps": 38, "percent_of_heat": 1.5}, {"branch": 3, "at": "q = (1/11, 0, −1/7)", "equivalent_wavevectors": 2, "frequency_cm-1": 11, "speed_km_per_s": 2.0, "lifetime_ps": 48, "percent_of_heat": 1.4}, {"branch": 2, "at": "q = (1/11, 1/17, 0)", "equivalent_wavevectors": 4, "frequency_cm-1": 7, "speed_km_per_s": 1.4, "lifetime_ps": 62, "percent_of_heat": 1.3}, {"branch": 2, "at": "q = (1/11, 0, −1/7)", "equivalent_wavevectors": 2, "frequency_cm-1": 5, "speed_km_per_s": 1.0, "lifetime_ps": 170, "percent_of_heat": 1.2}], "heat_capacity_weighted_anharmonic_linewidth_percent_of_frequency": 4.6, "cubic_forces_at_classical_thermal_displacements_percent_of_harmonic": 28, "four_phonon_percent_of_heat_carrying_phonons_scattering": 11, "tunnelling_percent_of_conductivity": 12}, "ground_state": {"method": "r²SCAN+rVV10", "program": "dft", "energy_above_hull_meV_per_atom": 0, "magnetic_order": "none"}, "notes_on_the_results": {"notes": ["The direction of the lowest principal value lies 34° from the normal to a and b.", "The conductivity would be 11% higher without four-phonon scattering, and unchanged in the relaxation-time approximation.", "Our own correction for the longest sound waves, which phono3py's mesh samples poorly, gives 10% of the conductivity.", "The grains' walls are taken to scatter every phonon. The conductivity in grains includes 0.07 W/(m K) of tunnelling, which was calculated again with the walls' scattering added to the modes' widths. The values by axis within one grain include tunnelling.", "Tunnelling isn't calculated again for the mean values without four-phonon scattering and with one isotope of each element, but is held at 0.07 W/(m K).", "By the fitted force constants, the lowest optical mode at Γ is 23 cm⁻¹, moving the atoms mostly along a, with 54% of its kinetic energy on Tl, 34% on Bi and 12% on Rb; and the lowest mode of the waves that double the cell, at q = (1/2, 0, 1/2), is 13 cm⁻¹, moving the atoms mostly along b, with 40% of its kinetic energy on Tl, 37% on Bi and 23% on Rb (12% on Rb1 and 11% on Rb2). Under 40 cm⁻¹ the fit can be off by tens of cm⁻¹, and can hide a weak instability. A mode can be low because its atoms are heavy, so these shares needn't show which atom is held most loosely.", "At 300 K its phonons are strongly damped. Heat then also shifts their frequencies, which is left out, and can change the value by a third or more.", "A separate calculation of its harmonic spectrum, by frozen waves, found no imaginary mode at its own wavevectors."]}, "run_times": {"this_property": ["Drawing of randomly displaced supercells: 1 s on 4 vCPUs (AMD EPYC).", "r²SCAN+rVV10 single point, 182 runs: from 6 s (24 atoms, 2×2×2 k-mesh) to 40 s (40 atoms, 6 k-points) on 16 vCPUs, summing to 45 min.", "r²SCAN DFPT permittivity and Born charges with their ground state (8 atoms, 120 k-points, 280-point k-mesh for the density and further k-points of its own for the field's response): 2.6 min on 16 vCPUs (Intel Xeon).", "phono3py and FourPhonon, phonon Boltzmann transport with three-phonon scattering and randomly sampled four-phonon processes, after a fit of force constants to given forces (8 atoms, 1,309 three-phonon q-points): 4.6 min on 16 vCPUs (AMD EPYC).", "Together these used 14 vCPU-hours."]}}